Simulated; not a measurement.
{"formula": "ZrIr", "space_group": "Pm-3m", "property": "relaxed structure and ground state", "method": {"name": "OFR2", "program": "VASP 6.6.1", "in_general": "The crystal is relaxed with density functional theory in VASP, a plane-wave PAW code, using OFR2, a meta-GGA functional that takes the density's Laplacian in place of the orbitals' kinetic energy, with spin. DFT starts from a learned potential's guess (PET-MAD or PET-OMat) where that lies near the starting structure, and from the starting structure too where the guess goes far. A few collinear magnetic orders are tried wherever a moment survives, and the relaxation keeps the starting symmetry unless such an order lowers it. All this is at 0 K, for perfectly ordered crystals, without zero-point energy, spin–orbit coupling, a Hubbard U or long-range dispersion forces. VASP gives the energies, forces and stresses, and our own optimiser moves the atoms and the cell, with the stress corrected for the finite cutoff. In our tests 14 of 17 magnets with up to four atoms gave a result, for 4 to 38 core-hours each, and most larger ones hadn't after three hours on 16 CPUs. Its stress missed its energy's slope by enough to move the volumes of elemental H, Mn and Fe by 4 to 5%, and its forces on Zr were noisy by up to 0.08 eV/Å. Two elements that it doesn't take here converged in it to energies that seem too low by over 0.1 eV per atom, and a compound could do the same.", "caveats": ["In our tests this functional took one or more elements, which it isn't run on, to energies that seem too low by over 0.1 eV per atom. A compound could do the same."]}, "values": {"volume_Å3_per_atom": 17.63, "density_g_per_cm3": 13.35, "formation_energy_eV_per_atom": -0.829, "band_gap_eV": 0.0, "magnetic_order": "none"}, "structure": {"cell": {"a": 3.279}, "sites": [["Zr", "1a", 0, 0, 0], ["Ir", "1b", 0.5, 0.5, 0.5]], "relaxed_in": "OFR2", "starting_structure": "a calculated one from the Materials Project", "before_relaxation": {"space_group": "Pm-3m", "cell": {"a": 3.317}, "sites": [["Zr", "1a", 0, 0, 0], ["Ir", "1b", 0.5, 0.5, 0.5]]}}, "notes_on_the_results": {"notes": ["Relaxed ZrIr: space group Pm-3m, 2 atoms in the primitive cell, 17.63 Å³ per atom, 13.35 g/cm³", "Neighbours: Zr has 8 Ir at 2.84 Å and 6 Zr at 3.28 Å. Ir has 8 Zr at 2.84 Å and 6 Ir at 3.28 Å.", "Formation energy: −0.829 eV per atom, from hcp Zr (space group P6_3/mmc) and fcc Ir (space group Fm-3m).", "Magnetism: no moments. No lower state came from starting with parallel or opposed spins. The first, coarse run had moments, which died in the relaxation.", "Band gap (OFR2): none, so it is a metal. The density of states at the Fermi level, averaged over about 0.1 eV, is 0.87 per eV per atom."]}, "run_times": {"this_calculation": ["The learned potential PET-MAD, first guess at the structure, which DFT may not use (2 atoms): 11 s on 4 vCPUs (Intel Xeon).", "VASP, OFR2 single point, 7 runs (light settings): from 3.5 min (2 atoms, 1,024 k-points) to 23 min (4 atoms, 512 k-points, spin-polarised) on 4 vCPUs (AMD EPYC), summing to 82 min.", "The learned potential PET-OMat, finite-difference Hessian to precondition DFT's relaxation, 3 runs (2 atoms): 7 to 8 s each on 4 vCPUs (Intel Xeon), summing to 22 s.", "VASP, OFR2 relaxation, 2 runs (2 atoms, 3 steps): 17 min (3,456 k-points) and 44 min (1,372 k-points, spin-polarised) on 4 vCPUs (AMD EPYC).", "VASP, OFR2 relaxation, with its SCF unconverged, 2 runs (2 atoms, 1,372 k-points, spin-polarised): 26 to 32 min each on 4 vCPUs (AMD EPYC).", "VASP, check of an input that wasn't run, unfinished: 2 s on 4 vCPUs (AMD EPYC).", "VASP, OFR2 single point with band energies (2 atoms, 1,372 k-points, bands at 140 k-points): 6.5 min on 4 vCPUs (AMD EPYC).", "Together these used 14 vCPU-hours."]}}